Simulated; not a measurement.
{"material": "amorphous Pr₀.₇Ta₀.₃O₁.₈ on GaN", "family": "amorphous insulators on GaN and silicon carbide", "design": {"channel": "GaN", "host": "Pr", "guest": "Ta", "share": 0.3, "nitrogen": 0}, "what": "one periodic stack of amorphous Pr₀.₇Ta₀.₃O₁.₈ and GaN(0001), with two interfaces", "formula": "Ga120Pr25Ta11H18N120O74", "method": "Quenched from the melt with the learned potential PET-MAD, and partly relaxed in r²SCAN (our DFT code) with the channel's inner planes held. The barriers use this stack's line-up, HSE06 edges for the channel, and dielectric-dependent PBE0 edges for the vibrating glass. The channel is two mirrored halves, whose backs are capped with hydrogen and face each other across a gap.", "check_against_measurements": {"summary": "Barriers for holes were compared with 18 photoemission values from three groups, mostly of simple oxides on GaN. A change of insulator within one group's values was 0.63 eV off, against 1.03 eV for predicting no change, but among the metal oxides alone it was hardly better than predicting no change. Barriers for electrons failed the same check (1.6 eV off, no better than no change), and oxynitrides, the interface's own dipole and the other properties are unchecked.", "properties": {"barrier for holes": {"bar": "missed, with an error in a change of 0.63 eV, where 0.5 was allowed and predicting no change gives 1.03", "least_change_taken_as_resolved": "0.65 eV"}}, "failed": {"barrier for electrons": "an error in a change of 1.63 eV, against a bar of 0.50 and 1.60 for predicting no change"}}, "known_limit": "Against 12 measured cases on GaN and SiC, ten of this method's conduction edges were within about 0.8 eV, as often high as low. MgO's was about 3 eV too low, and that of an oxide of Al and Ti 1.5 eV too high. So a change in the barrier for electrons between insulators was no better than predicting none. Where our DFT code holds a lanthanide's 4f shell in the core, it uses pslibrary's PAW files with an added f projector. That projector was set by agreement with VASP, so a repeat in VASP isn't wholly independent.", "caveats": ["The learned potential treated Pr as La. DFT has Pr with its 4f shell in the core, so the edges leave out any 4f levels.", "By our own rule, a cell is partly crystallised if its cations' strongest Bragg peak is over half a perfect crystal's. Glassy ones have 0.15 to 0.4 of it, and some lie between.", "The hybrid's gaps of these glasses can miss those of real films by about 2 eV either way. Silica's is 9.9 eV against a measured 8.9 (Afanas'ev and Stesmans, 2000), and MgO's barriers on GaN are 2.3 eV for holes and 0.1 for electrons, against a measured 1.2 and 2.8 (Supardan and colleagues, 2019)."], "quench_ps": 13.8, "partly_crystallised": false, "strongest_bragg_peak_of_the_cations": 0.242, "barriers_ev": {"electrons": 1.11, "holes": 1.181}, "r2scan_gap_at_one_k_point_ev": 2.134, "largest_force_left_ev_angstrom": 0.203, "structure_from_learned_potential": {"lattice_angstrom": [[9.567, 5.524, 0.0], [-9.567, 5.524, 0.0], [0.0, 0.0, 46.759]], "sites_fractional": [["Ga", 0.9995, 0.4976, 0.5974], ["Ga", 0.1743, 0.8303, 0.5997], ["Ga", 0.9971, 0.9957, 0.6], ["Ga", 0.1654, 0.3338, 0.6034], ["Ga", 0.3304, 0.66, 0.6004], ["Ga", 0.3305, 0.164, 0.6025], ["Ga", 0.5011, 0.4981, 0.6013], ["Ga", 0.6671, 0.8364, 0.602], ["Ga", 0.4999, 0.0036, 0.5875], ["Ga", 0.6646, 0.3339, 0.5999], ["Ga", 0.8353, 0.664, 0.6018], ["Ga", 0.8275, 0.1623, 0.6005], ["N", 0.1682, 0.6634, 0.5853], ["N", 0.3313, 0.0019, 0.5846], ["N", 0.1651, 0.1664, 0.588], ["N", 0.3333, 0.4962, 0.5872], ["N", 0.498, 0.8326, 0.5863], ["N", 0.497, 0.3297, 0.5868], ["N", 0.6692, 0.669, 0.588], ["N", 0.8311, 0.9972, 0.5861], ["N", 0.6677, 0.171, 0.5848], ["N", 0.8312, 0.4987, 0.5858], ["N", 0.0035, 0.8297, 0.5874], ["N", 0.9976, 0.3282, 0.5867], ["Ga", 0.1672, 0.6665, 0.5441], ["Ga", 0.3294, 0.0007, 0.5429], ["Ga", 0.1665, 0.1674, 0.5457], ["Ga", 0.3329, 0.4982, 0.5452], ["Ga", 0.5, 0.8294, 0.5435], ["Ga", 0.4992, 0.3327, 0.5451], ["Ga", 0.6673, 0.6667, 0.5456], ["Ga", 0.833, 0.9993, 0.5447], ["Ga", 0.6709, 0.1711, 0.5428], ["Ga", 0.8331, 0.5007, 0.5444], ["Ga", 0.9997, 0.8324, 0.5451], ["Ga", 0.0008, 0.3323, 0.5449], ["N", 0.0, 0.5, 0.5308], ["N", 0.1667, 0.8333, 0.5308], ["N", 0.0, 0.0, 0.5308], ["N", 0.1667, 0.3333, 0.5308], ["N", 0.3333, 0.6667, 0.5308], ["N", 0.3333, 0.1667, 0.5308], ["N", 0.5, 0.5, 0.5308], ["N", 0.6667, 0.8333, 0.5308], ["N", 0.5, 0.0, 0.5308], ["N", 0.6667, 0.3333, 0.5308], ["N", 0.8333, 0.6667, 0.5308], ["N", 0.8333, 0.1667, 0.5308], ["Ga", 0.0, 0.5, 0.489], ["Ga", 0.1667, 0.8333, 0.489], ["Ga", 0.0, 0.0, 0.489], ["Ga", 0.1667, 0.3333, 0.489], ["Ga", 0.3333, 0.6667, 0.489], ["Ga", 0.3333, 0.1667, 0.489], ["Ga", 0.5, 0.5, 0.489], ["Ga", 0.6667, 0.8333, 0.489], ["Ga", 0.5, 0.0, 0.489], ["Ga", 0.6667, 0.3333, 0.489], ["Ga", 0.8333, 0.6667, 0.489], ["Ga", 0.8333, 0.1667, 0.489], ["N", 0.1667, 0.6667, 0.4753], ["N", 0.3333, 1.0, 0.4753], ["N", 0.1667, 0.1667, 0.4753], ["N", 0.3333, 0.5, 0.4753], ["N", 0.5, 0.8333, 0.4753], ["N", 0.5, 0.3333, 0.4753], ["N", 0.6667, 0.6667, 0.4753], ["N", 0.8333, 1.0, 0.4753], ["N", 0.6667, 0.1667, 0.4753], ["N", 0.8333, 0.5, 0.4753], ["N", 0.0, 0.8333, 0.4753], ["N", 1.0, 0.3333, 0.4753], ["Ga", 0.1667, 0.6667, 0.4334], ["Ga", 0.3333, 1.0, 0.4334], ["Ga", 0.1667, 0.1667, 0.4334], ["Ga", 0.3333, 0.5, 0.4334], ["Ga", 0.5, 0.8333, 0.4334], ["Ga", 0.5, 0.3333, 0.4334], ["Ga", 0.6667, 0.6667, 0.4334], ["Ga", 0.8333, 1.0, 0.4334], ["Ga", 0.6667, 0.1667, 0.4334], ["Ga", 0.8333, 0.5, 0.4334], ["Ga", 0.0, 0.8333, 0.4334], ["Ga", 1.0, 0.3333, 0.4334], ["N", 0.0, 0.5, 0.4197], ["N", 0.1667, 0.8333, 0.4197], ["N", 0.0, 0.0, 0.4197], ["N", 0.1667, 0.3333, 0.4197], ["N", 0.3333, 0.6667, 0.4197], ["N", 0.3333, 0.1667, 0.4197], ["N", 0.5, 0.5, 0.4197], ["N", 0.6667, 0.8333, 0.4197], ["N", 0.5, 0.0, 0.4197], ["N", 0.6667, 0.3333, 0.4197], ["N", 0.8333, 0.6667, 0.4197], ["N", 0.8333, 0.1667, 0.4197], ["Ga", 0.0, 0.5, 0.3779], ["Ga", 0.1667, 0.8333, 0.3779], ["Ga", 0.0, 0.0, 0.3779], ["Ga", 0.1667, 0.3333, 0.3779], ["Ga", 0.3333, 0.6667, 0.3779], ["Ga", 0.3333, 0.1667, 0.3779], ["Ga", 0.5, 0.5, 0.3779], ["Ga", 0.6667, 0.8333, 0.3779], ["Ga", 0.5, 0.0, 0.3779], ["Ga", 0.6667, 0.3333, 0.3779], ["Ga", 0.8333, 0.6667, 0.3779], ["Ga", 0.8333, 0.1667, 0.3779], ["N", 0.1667, 0.6667, 0.3642], ["N", 0.3333, 1.0, 0.3642], ["N", 0.1667, 0.1667, 0.3642], ["N", 0.3333, 0.5, 0.3642], ["N", 0.5, 0.8333, 0.3642], ["N", 0.5, 0.3333, 0.3642], ["N", 0.6667, 0.6667, 0.3642], ["N", 0.8333, 1.0, 0.3642], ["N", 0.6667, 0.1667, 0.3642], ["N", 0.8333, 0.5, 0.3642], ["N", 0.0, 0.8333, 0.3642], ["N", 1.0, 0.3333, 0.3642], ["H", 0.3333, 1.0, 0.3424], ["H", 0.1667, 0.1667, 0.3424], ["H", 0.3333, 0.5, 0.3424], ["H", 0.5, 0.8333, 0.3424], ["H", 0.6667, 0.6667, 0.3424], ["H", 0.6667, 0.1667, 0.3424], ["H", 0.8333, 0.5, 0.3424], ["H", 0.0, 0.8333, 0.3424], ["H", 1.0, 0.3333, 0.3424], ["Ga", 0.0093, 0.4978, 0.9982], ["Ga", 0.1692, 0.8334, 0.9976], ["Ga", 0.9962, 0.9991, 0.0006], ["Ga", 0.1648, 0.3319, 0.0094], ["Ga", 0.3346, 0.6744, 1.0], ["Ga", 0.3252, 0.1589, 0.0027], ["Ga", 0.4922, 0.4931, 0.0001], ["Ga", 0.667, 0.837, 0.0003], ["Ga", 0.5044, 0.0108, 0.9992], ["Ga", 0.677, 0.3393, 0.9987], ["Ga", 0.8382, 0.6696, 0.0007], ["Ga", 0.8329, 0.1636, 0.9996], ["N", 0.1665, 0.6674, 0.0136], ["N", 0.3329, 0.9967, 0.0142], ["N", 0.1617, 0.1643, 0.0159], ["N", 0.3315, 0.5024, 0.0141], ["N", 0.5023, 0.8401, 0.0132], ["N", 0.5008, 0.33, 0.0126], ["N", 0.6623, 0.6635, 0.0123], ["N", 0.832, 0.9996, 0.0148], ["N", 0.6725, 0.1725, 0.0136], ["N", 0.8423, 0.5032, 0.013], ["N", 0.0048, 0.8374, 0.0135], ["N", 0.9967, 0.3293, 0.0146], ["Ga", 0.1661, 0.6671, 0.0551], ["Ga", 0.3331, 0.9979, 0.0556], ["Ga", 0.1657, 0.1642, 0.0575], ["Ga", 0.3354, 0.5029, 0.0567], ["Ga", 0.5007, 0.8351, 0.0552], ["Ga", 0.5011, 0.3329, 0.0551], ["Ga", 0.6667, 0.6668, 0.055], ["Ga", 0.8332, 0.0002, 0.0559], ["Ga", 0.667, 0.1673, 0.0552], ["Ga", 0.8347, 0.5002, 0.055], ["Ga", 0.0016, 0.8339, 0.0552], ["Ga", 0.9968, 0.3331, 0.0566], ["N", 0.0, 0.5, 0.0692], ["N", 0.1667, 0.8333, 0.0692], ["N", 0.0, 0.0, 0.0692], ["N", 0.1667, 0.3333, 0.0692], ["N", 0.3333, 0.6667, 0.0692], ["N", 0.3333, 0.1667, 0.0692], ["N", 0.5, 0.5, 0.0692], ["N", 0.6667, 0.8333, 0.0692], ["N", 0.5, 0.0, 0.0692], ["N", 0.6667, 0.3333, 0.0692], ["N", 0.8333, 0.6667, 0.0692], ["N", 0.8333, 0.1667, 0.0692], ["Ga", 0.0, 0.5, 0.1111], ["Ga", 0.1667, 0.8333, 0.1111], ["Ga", 0.0, 0.0, 0.1111], ["Ga", 0.1667, 0.3333, 0.1111], ["Ga", 0.3333, 0.6667, 0.1111], ["Ga", 0.3333, 0.1667, 0.1111], ["Ga", 0.5, 0.5, 0.1111], ["Ga", 0.6667, 0.8333, 0.1111], ["Ga", 0.5, 0.0, 0.1111], ["Ga", 0.6667, 0.3333, 0.1111], ["Ga", 0.8333, 0.6667, 0.1111], ["Ga", 0.8333, 0.1667, 0.1111], ["N", 0.1667, 0.6667, 0.1248], ["N", 0.3333, 1.0, 0.1248], ["N", 0.1667, 0.1667, 0.1248], ["N", 0.3333, 0.5, 0.1248], ["N", 0.5, 0.8333, 0.1248], ["N", 0.5, 0.3333, 0.1248], ["N", 0.6667, 0.6667, 0.1248], ["N", 0.8333, 1.0, 0.1248], ["N", 0.6667, 0.1667, 0.1248], ["N", 0.8333, 0.5, 0.1248], ["N", 0.0, 0.8333, 0.1248], ["N", 1.0, 0.3333, 0.1248], ["Ga", 0.1667, 0.6667, 0.1666], ["Ga", 0.3333, 1.0, 0.1666], ["Ga", 0.1667, 0.1667, 0.1666], ["Ga", 0.3333, 0.5, 0.1666], ["Ga", 0.5, 0.8333, 0.1666], ["Ga", 0.5, 0.3333, 0.1666], ["Ga", 0.6667, 0.6667, 0.1666], ["Ga", 0.8333, 1.0, 0.1666], ["Ga", 0.6667, 0.1667, 0.1666], ["Ga", 0.8333, 0.5, 0.1666], ["Ga", 0.0, 0.8333, 0.1666], ["Ga", 1.0, 0.3333, 0.1666], ["N", 0.0, 0.5, 0.1803], ["N", 0.1667, 0.8333, 0.1803], ["N", 0.0, 0.0, 0.1803], ["N", 0.1667, 0.3333, 0.1803], ["N", 0.3333, 0.6667, 0.1803], ["N", 0.3333, 0.1667, 0.1803], ["N", 0.5, 0.5, 0.1803], ["N", 0.6667, 0.8333, 0.1803], ["N", 0.5, 0.0, 0.1803], ["N", 0.6667, 0.3333, 0.1803], ["N", 0.8333, 0.6667, 0.1803], ["N", 0.8333, 0.1667, 0.1803], ["Ga", 0.0, 0.5, 0.2222], ["Ga", 0.1667, 0.8333, 0.2222], ["Ga", 0.0, 0.0, 0.2222], ["Ga", 0.1667, 0.3333, 0.2222], ["Ga", 0.3333, 0.6667, 0.2222], ["Ga", 0.3333, 0.1667, 0.2222], ["Ga", 0.5, 0.5, 0.2222], ["Ga", 0.6667, 0.8333, 0.2222], ["Ga", 0.5, 0.0, 0.2222], ["Ga", 0.6667, 0.3333, 0.2222], ["Ga", 0.8333, 0.6667, 0.2222], ["Ga", 0.8333, 0.1667, 0.2222], ["N", 0.1667, 0.6667, 0.2359], ["N", 0.3333, 1.0, 0.2359], ["N", 0.1667, 0.1667, 0.2359], ["N", 0.3333, 0.5, 0.2359], ["N", 0.5, 0.8333, 0.2359], ["N", 0.5, 0.3333, 0.2359], ["N", 0.6667, 0.6667, 0.2359], ["N", 0.8333, 1.0, 0.2359], ["N", 0.6667, 0.1667, 0.2359], ["N", 0.8333, 0.5, 0.2359], ["N", 0.0, 0.8333, 0.2359], ["N", 1.0, 0.3333, 0.2359], ["H", 0.3333, 1.0, 0.2577], ["H", 0.1667, 0.1667, 0.2577], ["H", 0.3333, 0.5, 0.2577], ["H", 0.5, 0.8333, 0.2577], ["H", 0.6667, 0.6667, 0.2577], ["H", 0.6667, 0.1667, 0.2577], ["H", 0.8333, 0.5, 0.2577], ["H", 0.0, 0.8333, 0.2577], ["H", 1.0, 0.3333, 0.2577], ["Pr", 0.0208, 0.461, 0.8547], ["O", 0.7773, 0.577, 0.7768], ["O", 0.3875, 0.8961, 0.8038], ["O", 0.8779, 0.376, 0.7523], ["O", 0.6838, 0.0076, 0.9119], ["Pr", 0.1626, 0.849, 0.7857], ["Pr", 0.4054, 0.8766, 0.9303], ["O", 0.8367, 0.1526, 0.9599], ["O", 0.2882, 0.2795, 0.9081], ["O", 0.5821, 0.2379, 0.7633], ["O", 0.5136, 0.0545, 0.9607], ["O", 0.5656, 0.3507, 0.8372], ["Ta", 0.1439, 0.2353, 0.8803], ["O", 0.649, 0.7083, 0.8051], ["O", 0.714, 0.4642, 0.6922], ["O", 0.7642, 0.8526, 0.7572], ["Ta", 0.9422, 0.9685, 0.7271], ["O", 0.1333, 0.0453, 0.8745], ["O", 0.0041, 0.6314, 0.6857], ["O", 0.5968, 0.0063, 0.7463], ["O", 0.1593, 0.7386, 0.8381], ["O", 0.3742, 0.2609, 0.7249], ["O", 0.2271, 0.8475, 0.6375], ["O", 0.0672, 0.7833, 0.8998], ["O", 0.6977, 0.3616, 0.959], ["Pr", 0.1723, 0.5417, 0.6727], ["O", 0.2685, 0.0921, 0.7908], ["O", 0.977, 0.9741, 0.6391], ["O", 0.3569, 0.0581, 0.912], ["O", 0.0518, 0.1002, 0.7555], ["O", 0.523, 0.0365, 0.6961], ["Pr", 0.9701, 0.6099, 0.9335], ["Ta", 0.8074, 0.0909, 0.8375], ["Pr", 0.0696, 0.8656, 0.6659], ["O", 0.5184, 0.4913, 0.64], ["Pr", 0.6052, 0.8032, 0.8758], ["O", 0.2762, 0.2831, 0.8467], ["Ta", 0.3993, 0.1959, 0.7597], ["O", 0.042, 0.4744, 0.9601], ["O", 0.8429, 0.0816, 0.7996], ["Pr", 0.3671, 0.486, 0.7387], ["O", 0.8437, 0.6487, 0.6423], ["Pr", 0.1119, 0.1833, 0.7999], ["O", 0.6804, 0.3424, 0.6398], ["O", 0.7621, 0.5707, 0.9046], ["Pr", 0.3835, 0.1313, 0.8659], ["O", 0.8892, 0.3496, 0.6828], ["O", 0.8198, 0.8526, 0.9109], ["Pr", 0.4573, 0.3157, 0.6724], ["Pr", 0.4511, 0.4811, 0.8238], ["Pr", 0.7387, 0.1979, 0.7185], ["O", 0.4608, 0.673, 0.9121], ["Pr", 0.6515, 0.6488, 0.9375], ["O", 0.8316, 0.9517, 0.857], ["Pr", 0.9619, 0.1491, 0.6644], ["O", 0.3335, 0.1473, 0.6413], ["O", 0.0785, 0.0398, 0.6985], ["O", 0.9915, 0.142, 0.9098], ["O", 0.686, 0.8562, 0.9605], ["Pr", 0.6583, 0.6812, 0.6692], ["O", 0.8557, 0.7863, 0.7038], ["Pr", 0.4613, 0.9032, 0.6526], ["Ta", 0.3502, 0.8068, 0.8392], ["Pr", 0.4657, 0.262, 0.9399], ["O", 0.3293, 0.7772, 0.694], ["Pr", 0.7605, 0.2482, 0.9237], ["O", 0.4084, 0.9071, 0.873], ["O", 0.1728, 0.8263, 0.9581], ["O", 0.3433, 0.6833, 0.9613], ["O", 0.9893, 0.4574, 0.8029], ["O", 0.6339, 0.8347, 0.6409], ["Ta", 0.8169, 0.7593, 0.7845], ["O", 0.7883, 0.1316, 0.6382], ["O", 0.1509, 0.3423, 0.643], ["O", 0.4189, 0.3611, 0.7784], ["O", 0.1948, 0.4171, 0.7827], ["O", 0.8464, 0.5453, 0.8468], ["O", 0.4526, 0.4664, 0.9607], ["O", 0.5899, 0.2929, 0.8922], ["Ta", 0.842, 0.4709, 0.6615], ["O", 0.846, 0.0568, 0.7117], ["Ta", 0.8332, 0.002, 0.9349], ["O", 0.4143, 0.7436, 0.7482], ["Pr", 0.1291, 0.9831, 0.9289], ["O", 0.4599, 0.5301, 0.6962], ["O", 0.0108, 0.224, 0.8472], ["Pr", 0.263, 0.4838, 0.9343], ["O", 0.8451, 0.6819, 0.9619], ["O", 0.3877, 0.6606, 0.8404], ["O", 0.1467, 0.4517, 0.7276], ["O", 0.7818, 0.2491, 0.8427], ["Pr", 0.7489, 0.3692, 0.801], ["Pr", 0.9494, 0.8134, 0.8647], ["O", 0.9977, 0.5064, 0.6366], ["Ta", 0.4203, 0.8958, 0.7262], ["O", 0.6082, 0.5833, 0.8638], ["Pr", 0.8872, 0.6085, 0.7274], ["O", 0.1073, 0.6517, 0.7569], ["O", 0.1689, 0.4188, 0.8866], ["O", 0.9126, 0.4286, 0.8973], ["O", 0.9726, 0.004, 0.9616], ["O", 0.3386, 0.669, 0.6396], ["O", 0.3251, 0.978, 0.7447], ["Pr", 0.5914, 0.8795, 0.784], ["O", 0.6098, 0.9498, 0.8358], ["Ta", 0.6876, 0.4665, 0.8704], ["Ta", 0.0691, 0.4706, 0.764], ["O", 0.9767, 0.8229, 0.7544], ["O", 0.2744, 0.1368, 0.9652], ["O", 0.9628, 0.8527, 0.8115]]}, "structure_after_r2scan": {"lattice_angstrom": [[9.567, 5.524, 0.0], [-9.567, 5.524, 0.0], [0.0, 0.0, 46.759]], "sites_fractional": [["Ga", 0.0007, 0.4983, 0.5975], ["Ga", 0.1744, 0.8307, 0.6003], ["Ga", 0.9971, 0.9954, 0.6], ["Ga", 0.1659, 0.3339, 0.6039], ["Ga", 0.3309, 0.6605, 0.6008], ["Ga", 0.3342, 0.1656, 0.6032], ["Ga", 0.5019, 0.4974, 0.6021], ["Ga", 0.6669, 0.838, 0.6025], ["Ga", 0.501, 0.0043, 0.5881], ["Ga", 0.6659, 0.3348, 0.6003], ["Ga", 0.835, 0.6632, 0.6026], ["Ga", 0.8281, 0.1624, 0.6007], ["N", 0.169, 0.6644, 0.5853], ["N", 0.3319, 0.0019, 0.585], ["N", 0.1669, 0.1666, 0.5885], ["N", 0.3342, 0.4963, 0.5876], ["N", 0.4983, 0.833, 0.5863], ["N", 0.4991, 0.3309, 0.5868], ["N", 0.6695, 0.6695, 0.5885], ["N", 0.8313, 0.9972, 0.586], ["N", 0.6684, 0.1719, 0.5849], ["N", 0.8323, 0.4995, 0.586], ["N", 0.0032, 0.8289, 0.5877], ["N", 0.9988, 0.3288, 0.5868], ["Ga", 0.1673, 0.6667, 0.5443], ["Ga", 0.3294, 0.0008, 0.5433], ["Ga", 0.1669, 0.1676, 0.5461], ["Ga", 0.333, 0.4981, 0.5456], ["Ga", 0.5, 0.8296, 0.5438], ["Ga", 0.4994, 0.333, 0.5454], ["Ga", 0.6675, 0.6669, 0.5461], ["Ga", 0.833, 0.9992, 0.5449], ["Ga", 0.6709, 0.1713, 0.5431], ["Ga", 0.8331, 0.5009, 0.5446], ["Ga", 0.9996, 0.832, 0.5455], ["Ga", 0.0009, 0.3323, 0.5452], ["N", 0.0, 0.5, 0.5308], ["N", 0.1667, 0.8333, 0.5308], ["N", 0.0, 0.0, 0.5308], ["N", 0.1667, 0.3333, 0.5308], ["N", 0.3333, 0.6667, 0.5308], ["N", 0.3333, 0.1667, 0.5308], ["N", 0.5, 0.5, 0.5308], ["N", 0.6667, 0.8333, 0.5308], ["N", 0.5, 0.0, 0.5308], ["N", 0.6667, 0.3333, 0.5308], ["N", 0.8333, 0.6667, 0.5308], ["N", 0.8333, 0.1667, 0.5308], ["Ga", 0.0, 0.5, 0.489], ["Ga", 0.1667, 0.8333, 0.489], ["Ga", 0.0, 0.0, 0.489], ["Ga", 0.1667, 0.3333, 0.489], ["Ga", 0.3333, 0.6667, 0.489], ["Ga", 0.3333, 0.1667, 0.489], ["Ga", 0.5, 0.5, 0.489], ["Ga", 0.6667, 0.8333, 0.489], ["Ga", 0.5, 0.0, 0.489], ["Ga", 0.6667, 0.3333, 0.489], ["Ga", 0.8333, 0.6667, 0.489], ["Ga", 0.8333, 0.1667, 0.489], ["N", 0.1667, 0.6667, 0.4753], ["N", 0.3333, 1.0, 0.4753], ["N", 0.1667, 0.1667, 0.4753], ["N", 0.3333, 0.5, 0.4753], ["N", 0.5, 0.8333, 0.4753], ["N", 0.5, 0.3333, 0.4753], ["N", 0.6667, 0.6667, 0.4753], ["N", 0.8333, 1.0, 0.4753], ["N", 0.6667, 0.1667, 0.4753], ["N", 0.8333, 0.5, 0.4753], ["N", 0.0, 0.8333, 0.4753], ["N", 1.0, 0.3333, 0.4753], ["Ga", 0.1667, 0.6667, 0.4334], ["Ga", 0.3333, 1.0, 0.4334], ["Ga", 0.1667, 0.1667, 0.4334], ["Ga", 0.3333, 0.5, 0.4334], ["Ga", 0.5, 0.8333, 0.4334], ["Ga", 0.5, 0.3333, 0.4334], ["Ga", 0.6667, 0.6667, 0.4334], ["Ga", 0.8333, 1.0, 0.4334], ["Ga", 0.6667, 0.1667, 0.4334], ["Ga", 0.8333, 0.5, 0.4334], ["Ga", 0.0, 0.8333, 0.4334], ["Ga", 1.0, 0.3333, 0.4334], ["N", 0.0, 0.5, 0.4197], ["N", 0.1667, 0.8333, 0.4197], ["N", 0.0, 0.0, 0.4197], ["N", 0.1667, 0.3333, 0.4197], ["N", 0.3333, 0.6667, 0.4197], ["N", 0.3333, 0.1667, 0.4197], ["N", 0.5, 0.5, 0.4197], ["N", 0.6667, 0.8333, 0.4197], ["N", 0.5, 0.0, 0.4197], ["N", 0.6667, 0.3333, 0.4197], ["N", 0.8333, 0.6667, 0.4197], ["N", 0.8333, 0.1667, 0.4197], ["Ga", 0.0, 0.5, 0.3779], ["Ga", 0.1667, 0.8333, 0.3779], ["Ga", 0.0, 0.0, 0.3779], ["Ga", 0.1667, 0.3333, 0.3779], ["Ga", 0.3333, 0.6667, 0.3779], ["Ga", 0.3333, 0.1667, 0.3779], ["Ga", 0.5, 0.5, 0.3779], ["Ga", 0.6667, 0.8333, 0.3779], ["Ga", 0.5, 0.0, 0.3779], ["Ga", 0.6667, 0.3333, 0.3779], ["Ga", 0.8333, 0.6667, 0.3779], ["Ga", 0.8333, 0.1667, 0.3779], ["N", 0.1667, 0.6667, 0.3642], ["N", 0.3333, 1.0, 0.3642], ["N", 0.1667, 0.1667, 0.3642], ["N", 0.3333, 0.5, 0.3642], ["N", 0.5, 0.8333, 0.3642], ["N", 0.5, 0.3333, 0.3642], ["N", 0.6667, 0.6667, 0.3642], ["N", 0.8333, 1.0, 0.3642], ["N", 0.6667, 0.1667, 0.3642], ["N", 0.8333, 0.5, 0.3642], ["N", 0.0, 0.8333, 0.3642], ["N", 1.0, 0.3333, 0.3642], ["H", 0.3333, 1.0, 0.3424], ["H", 0.1667, 0.1667, 0.3424], ["H", 0.3333, 0.5, 0.3424], ["H", 0.5, 0.8333, 0.3424], ["H", 0.6667, 0.6667, 0.3424], ["H", 0.6667, 0.1667, 0.3424], ["H", 0.8333, 0.5, 0.3424], ["H", 0.0, 0.8333, 0.3424], ["H", 1.0, 0.3333, 0.3424], ["Ga", 0.0078, 0.4984, 0.9968], ["Ga", 0.1672, 0.8331, 0.9965], ["Ga", 0.9962, 0.9986, 0.9998], ["Ga", 0.1649, 0.3319, 0.0085], ["Ga", 0.334, 0.6761, 0.9994], ["Ga", 0.3257, 0.1598, 0.0009], ["Ga", 0.4906, 0.4931, 0.9999], ["Ga", 0.6678, 0.84, 0.0002], ["Ga", 0.505, 0.0112, 0.9981], ["Ga", 0.6748, 0.3381, 0.9986], ["Ga", 0.8353, 0.6696, 0.001], ["Ga", 0.8335, 0.1644, 0.9992], ["N", 0.1649, 0.6673, 0.013], ["N", 0.3326, 0.9971, 0.0133], ["N", 0.1621, 0.1643, 0.0152], ["N", 0.3308, 0.5035, 0.0139], ["N", 0.5021, 0.841, 0.0131], ["N", 0.4998, 0.3305, 0.0125], ["N", 0.6602, 0.6647, 0.0125], ["N", 0.8337, 0.0014, 0.0146], ["N", 0.6724, 0.1721, 0.0134], ["N", 0.8409, 0.5029, 0.0128], ["N", 0.0038, 0.8372, 0.0134], ["N", 0.9975, 0.3315, 0.0139], ["Ga", 0.1656, 0.6671, 0.0546], ["Ga", 0.333, 0.998, 0.0548], ["Ga", 0.1659, 0.1641, 0.0568], ["Ga", 0.3351, 0.503, 0.0563], ["Ga", 0.5005, 0.8354, 0.0549], ["Ga", 0.5008, 0.3327, 0.0548], ["Ga", 0.6661, 0.6669, 0.0549], ["Ga", 0.8335, 0.0004, 0.0557], ["Ga", 0.6669, 0.167, 0.055], ["Ga", 0.8348, 0.5001, 0.0547], ["Ga", 0.0018, 0.8341, 0.055], ["Ga", 0.9969, 0.3334, 0.0561], ["N", 0.0, 0.5, 0.0692], ["N", 0.1667, 0.8333, 0.0692], ["N", 0.0, 0.0, 0.0692], ["N", 0.1667, 0.3333, 0.0692], ["N", 0.3333, 0.6667, 0.0692], ["N", 0.3333, 0.1667, 0.0692], ["N", 0.5, 0.5, 0.0692], ["N", 0.6667, 0.8333, 0.0692], ["N", 0.5, 0.0, 0.0692], ["N", 0.6667, 0.3333, 0.0692], ["N", 0.8333, 0.6667, 0.0692], ["N", 0.8333, 0.1667, 0.0692], ["Ga", 0.0, 0.5, 0.1111], ["Ga", 0.1667, 0.8333, 0.1111], ["Ga", 0.0, 0.0, 0.1111], ["Ga", 0.1667, 0.3333, 0.1111], ["Ga", 0.3333, 0.6667, 0.1111], ["Ga", 0.3333, 0.1667, 0.1111], ["Ga", 0.5, 0.5, 0.1111], ["Ga", 0.6667, 0.8333, 0.1111], ["Ga", 0.5, 0.0, 0.1111], ["Ga", 0.6667, 0.3333, 0.1111], ["Ga", 0.8333, 0.6667, 0.1111], ["Ga", 0.8333, 0.1667, 0.1111], ["N", 0.1667, 0.6667, 0.1248], ["N", 0.3333, 1.0, 0.1248], ["N", 0.1667, 0.1667, 0.1248], ["N", 0.3333, 0.5, 0.1248], ["N", 0.5, 0.8333, 0.1248], ["N", 0.5, 0.3333, 0.1248], ["N", 0.6667, 0.6667, 0.1248], ["N", 0.8333, 1.0, 0.1248], ["N", 0.6667, 0.1667, 0.1248], ["N", 0.8333, 0.5, 0.1248], ["N", 0.0, 0.8333, 0.1248], ["N", 1.0, 0.3333, 0.1248], ["Ga", 0.1667, 0.6667, 0.1666], ["Ga", 0.3333, 1.0, 0.1666], ["Ga", 0.1667, 0.1667, 0.1666], ["Ga", 0.3333, 0.5, 0.1666], ["Ga", 0.5, 0.8333, 0.1666], ["Ga", 0.5, 0.3333, 0.1666], ["Ga", 0.6667, 0.6667, 0.1666], ["Ga", 0.8333, 1.0, 0.1666], ["Ga", 0.6667, 0.1667, 0.1666], ["Ga", 0.8333, 0.5, 0.1666], ["Ga", 0.0, 0.8333, 0.1666], ["Ga", 1.0, 0.3333, 0.1666], ["N", 0.0, 0.5, 0.1803], ["N", 0.1667, 0.8333, 0.1803], ["N", 0.0, 0.0, 0.1803], ["N", 0.1667, 0.3333, 0.1803], ["N", 0.3333, 0.6667, 0.1803], ["N", 0.3333, 0.1667, 0.1803], ["N", 0.5, 0.5, 0.1803], ["N", 0.6667, 0.8333, 0.1803], ["N", 0.5, 0.0, 0.1803], ["N", 0.6667, 0.3333, 0.1803], ["N", 0.8333, 0.6667, 0.1803], ["N", 0.8333, 0.1667, 0.1803], ["Ga", 0.0, 0.5, 0.2222], ["Ga", 0.1667, 0.8333, 0.2222], ["Ga", 0.0, 0.0, 0.2222], ["Ga", 0.1667, 0.3333, 0.2222], ["Ga", 0.3333, 0.6667, 0.2222], ["Ga", 0.3333, 0.1667, 0.2222], ["Ga", 0.5, 0.5, 0.2222], ["Ga", 0.6667, 0.8333, 0.2222], ["Ga", 0.5, 0.0, 0.2222], ["Ga", 0.6667, 0.3333, 0.2222], ["Ga", 0.8333, 0.6667, 0.2222], ["Ga", 0.8333, 0.1667, 0.2222], ["N", 0.1667, 0.6667, 0.2359], ["N", 0.3333, 1.0, 0.2359], ["N", 0.1667, 0.1667, 0.2359], ["N", 0.3333, 0.5, 0.2359], ["N", 0.5, 0.8333, 0.2359], ["N", 0.5, 0.3333, 0.2359], ["N", 0.6667, 0.6667, 0.2359], ["N", 0.8333, 1.0, 0.2359], ["N", 0.6667, 0.1667, 0.2359], ["N", 0.8333, 0.5, 0.2359], ["N", 0.0, 0.8333, 0.2359], ["N", 1.0, 0.3333, 0.2359], ["H", 0.3333, 1.0, 0.2577], ["H", 0.1667, 0.1667, 0.2577], ["H", 0.3333, 0.5, 0.2577], ["H", 0.5, 0.8333, 0.2577], ["H", 0.6667, 0.6667, 0.2577], ["H", 0.6667, 0.1667, 0.2577], ["H", 0.8333, 0.5, 0.2577], ["H", 0.0, 0.8333, 0.2577], ["H", 1.0, 0.3333, 0.2577], ["Pr", 0.0217, 0.4685, 0.8521], ["O", 0.7763, 0.5788, 0.7761], ["O", 0.3939, 0.8973, 0.8031], ["O", 0.8808, 0.385, 0.7495], ["O", 0.6876, 0.012, 0.9113], ["Pr", 0.1666, 0.8503, 0.7861], ["Pr", 0.4047, 0.8801, 0.9287], ["O", 0.8453, 0.1571, 0.9597], ["O", 0.299, 0.3, 0.9062], ["O", 0.5837, 0.2387, 0.7661], ["O", 0.5212, 0.0545, 0.9596], ["O", 0.58, 0.3561, 0.8407], ["Ta", 0.1498, 0.2428, 0.8787], ["O", 0.652, 0.7146, 0.8031], ["O", 0.7183, 0.4283, 0.6956], ["O", 0.7705, 0.859, 0.7563], ["Ta", 0.9431, 0.974, 0.7272], ["O", 0.1371, 0.0539, 0.8739], ["O", 0.0033, 0.6259, 0.686], ["O", 0.6052, 0.0106, 0.7447], ["O", 0.1681, 0.7223, 0.8358], ["O", 0.38, 0.2621, 0.7265], ["O", 0.2223, 0.8487, 0.6383], ["O", 0.0494, 0.7771, 0.8994], ["O", 0.6929, 0.3549, 0.9593], ["Pr", 0.1744, 0.5407, 0.6735], ["O", 0.2675, 0.0934, 0.7923], ["O", 0.9724, 0.9719, 0.6387], ["O", 0.3553, 0.0603, 0.9118], ["O", 0.0534, 0.1032, 0.755], ["O", 0.5156, 0.0449, 0.6963], ["Pr", 0.9504, 0.6107, 0.9336], ["Ta", 0.8139, 0.0985, 0.8364], ["Pr", 0.0543, 0.8568, 0.6665], ["O", 0.5219, 0.4884, 0.6405], ["Pr", 0.617, 0.8106, 0.8751], ["O", 0.2846, 0.2975, 0.8465], ["Ta", 0.402, 0.2001, 0.7618], ["O", 0.0312, 0.4761, 0.9579], ["O", 0.8481, 0.0876, 0.7985], ["Pr", 0.3751, 0.4953, 0.7403], ["O", 0.8417, 0.6468, 0.6433], ["Pr", 0.1248, 0.2008, 0.7997], ["O", 0.6879, 0.3458, 0.64], ["O", 0.7126, 0.5333, 0.911], ["Pr", 0.3878, 0.1336, 0.8654], ["O", 0.9054, 0.3432, 0.6809], ["O", 0.813, 0.8502, 0.9101], ["Pr", 0.4704, 0.3179, 0.6748], ["Pr", 0.4835, 0.4966, 0.8266], ["Pr", 0.7376, 0.2069, 0.7169], ["O", 0.4571, 0.6796, 0.911], ["Pr", 0.6405, 0.6588, 0.9385], ["O", 0.8414, 0.9626, 0.8562], ["Pr", 0.9614, 0.1481, 0.6647], ["O", 0.3521, 0.1536, 0.6415], ["O", 0.0763, 0.0362, 0.6976], ["O", 0.9974, 0.1398, 0.9098], ["O", 0.6885, 0.8664, 0.9609], ["Pr", 0.6581, 0.6833, 0.6686], ["O", 0.8523, 0.7822, 0.7033], ["Pr", 0.4531, 0.9029, 0.654], ["Ta", 0.3613, 0.8067, 0.8383], ["Pr", 0.4701, 0.2772, 0.937], ["O", 0.3399, 0.7759, 0.695], ["Pr", 0.7576, 0.2465, 0.9251], ["O", 0.4056, 0.9126, 0.8716], ["O", 0.1628, 0.8234, 0.9569], ["O", 0.3417, 0.6891, 0.9608], ["O", 0.9927, 0.4577, 0.8011], ["O", 0.6282, 0.8346, 0.6411], ["Ta", 0.8237, 0.7644, 0.7836], ["O", 0.7844, 0.1276, 0.6379], ["O", 0.1498, 0.3415, 0.6434], ["O", 0.4188, 0.3658, 0.7806], ["O", 0.1959, 0.4211, 0.7806], ["O", 0.8576, 0.5535, 0.8453], ["O", 0.4476, 0.4683, 0.9605], ["O", 0.5916, 0.2729, 0.8924], ["Ta", 0.8494, 0.4648, 0.6626], ["O", 0.8499, 0.0649, 0.711], ["Ta", 0.8394, 0.0065, 0.9341], ["O", 0.4235, 0.7467, 0.7492], ["Pr", 0.131, 0.9862, 0.9269], ["O", 0.4765, 0.5285, 0.6974], ["O", 0.0196, 0.233, 0.8454], ["Pr", 0.2644, 0.4906, 0.9326], ["O", 0.8329, 0.6804, 0.9626], ["O", 0.4107, 0.6677, 0.8411], ["O", 0.1576, 0.4614, 0.7259], ["O", 0.7901, 0.258, 0.8413], ["Pr", 0.7548, 0.3792, 0.8011], ["Pr", 0.9362, 0.8113, 0.8626], ["O", 0.0016, 0.509, 0.6365], ["Ta", 0.4258, 0.9009, 0.7272], ["O", 0.6616, 0.6144, 0.8633], ["Pr", 0.8885, 0.6105, 0.7282], ["O", 0.1086, 0.6569, 0.7557], ["O", 0.1479, 0.4166, 0.8879], ["O", 0.871, 0.4375, 0.8926], ["O", 0.9746, 0.0005, 0.9608], ["O", 0.336, 0.6687, 0.6396], ["O", 0.3293, 0.9799, 0.7464], ["Pr", 0.6021, 0.888, 0.7838], ["O", 0.6161, 0.9556, 0.8353], ["Ta", 0.712, 0.4591, 0.8738], ["Ta", 0.0711, 0.4752, 0.7619], ["O", 0.9808, 0.8265, 0.754], ["O", 0.2804, 0.1443, 0.9634], ["O", 0.9682, 0.8495, 0.8113]]}, "definitions": "The barrier for holes is the channel's valence edge less the insulator's, and that for electrons is the insulator's conduction edge less the channel's. By our own rule, the glass's valence edge passes over one filled level for every 20 anions, which in oxides usually puts it 0.2 to 0.7 eV under the highest, and with nitrogen can put it further. Its conduction edge passes over up to as many empty levels that are spread over fewer than ten atoms.", "run_times": ["r²SCAN and HSE06 on the channel's crystal in our DFT code (4 atoms): 11 s on 16 vCPUs (Intel Xeon).", "melt, quench and vibrations of the glass with PET-MAD, 6 runs (95 atoms): 2,023 to 2,176 s each on 4 vCPUs (AMD EPYC).", "r²SCAN relaxation of the glass in our DFT code, 6 runs (95 atoms): 211 to 457 s each on 16 vCPUs (Intel Xeon).", "levels of the glass in our DFT code, once with HSE06 and twice with dielectric-dependent PBE0, 6 runs (95 atoms): 240 to 368 s each on 16 vCPUs (AMD EPYC, Intel Xeon).", "melt and quench of the insulator on the channel with PET-MAD, 10 runs (278 atoms): 973 to 2,701 s each on 16 vCPUs (AMD EPYC).", "r²SCAN relaxation of the stack in our DFT code, 10 runs (368 atoms): 512 to 1,136 s each on 16 vCPUs (Intel Xeon)."]}